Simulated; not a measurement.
{"formula": "Bi4SnSe7", "space_group": "P-3m1", "property": "lattice thermal conductivity", "of": {"temperature_K": 300}, "method": {"name": "the phonons' Boltzmann equation with three-phonon, four-phonon and isotope scattering, and wave-like tunnelling between branches, on forces from r²SCAN+rVV10", "program": "The DFT code, phono3py 4.13 and FourPhonon 1.3, with our own scripts for the force constants", "known_error": "In our test of r²SCAN+rVV10 near 300 K on 14 crystals of layers or chains, and none of molecules, it was typically a factor of 1.4 from the measured value, and mostly too high."}, "notes": ["The crystal is taken as perfectly ordered, and any mixing of its elements on one kind of site, as in a solid solution, would usually lower the conductivity, and greatly if their masses differ widely.", "The conductivity is a mean over directions, for the perfect lattice as it is at 0 K, whether or not that survives to this temperature.", "The force constants were fitted to the forces in 90 randomly displaced supercells, with Born charges found by perturbation theory with r²SCAN.", "The strongest bonds set the cubic forces' share, which says little of a loosely held atom.", "The carriers' medians are weighted by the heat that each mode carries, and that of the free path needn't be the product of the other two. These medians follow whichever modes still carry the heat, so more scattering can raise them.", "Branches are counted from the lowest at each wavevector.", "The phonons' mesh has 675 wavevectors, and a listed mode's share of the heat is that of all its equivalent wavevectors together. The modes nearest Γ also stand for the longer waves that the mesh misses, so their shares, and those of the lowest frequencies, depend on the mesh.", "Tunnelling between branches is in the conductivity, and is left out of the shares of the heat and of the medians.", "An element's sites are numbered in the order in which the structure lists them.", "Wavevectors q are in the reciprocal axes of the conventional cell.", "The vibrations are calculated without spin–orbit coupling, which can shift them with such heavy atoms.", "The remaining notes are on the crystal's structure and ground state.", "Without spin–orbit coupling, the gap in r²SCAN+rVV10 of a compound of Pb, Bi or Po can be far wider than the real one, as it is in PbTe and Bi₂Te₃.", "With spin–orbit coupling a gap in r²SCAN+rVV10 is usually too narrow, so it needn't be nearer the real one than the gap without."], "caution": "Some of these results are doubtful; see the notes after them.", "structure": {"cell": {"a": 4.157, "c": 23.003}, "sites": [["Bi", "2d", "1/3", "2/3", 0.1612], ["Bi", "2d", "1/3", "2/3", 0.4162], ["Sn", "1a", 0, 0, 0], ["Se", "1b", 0, 0, 0.5], ["Se", "2c", 0, 0, 0.2281], ["Se", "2d", "1/3", "2/3", 0.6511], ["Se", "2d", "1/3", "2/3", 0.9236]], "relaxed_in": "r²SCAN+rVV10", "starting_structure": "a calculated one from the Alexandria database"}, "values": {"conductivity_W_per_m_K": 1.3, "conductivity_by_axis_W_per_m_K": {"a": 1.7, "b": 1.7, "c": null}, "isotopically_pure_conductivity_W_per_m_K": 1.3, "conductivity_in_100_nm_grains_W_per_m_K": 1.0, "frequency_below_which_heat_is_carried_in_100_nm_grains_cm-1": {"50%": 34, "90%": 110}, "percent_of_heat_by_the_lowest_three_branches_in_100_nm_grains": 43, "lattice_thermal_diffusivity_mm2_per_s": 0.95, "isochoric_heat_capacity_MJ_per_m3_K": 1.41, "heat_carriers": {"median_free_path_nm": 22, "median_speed_km_per_s": 1.4, "median_lifetime_ps": 15, "percent_of_heat_capacity_that_carries_half_the_heat": 1.1}, "frequency_below_which_heat_is_carried_cm-1": {"50%": 25, "90%": 97}, "percent_of_heat_by_frequency_cm-1": {"0 to 20": 30, "20 to 40": 40, "40 to 60": 12, "60 to 80": 4, "80 to 100": 4, "100 to 120": 4, "120 to 140": 1, "over 140": 4}, "percent_of_heat_by_branch": {"1": 23, "2": 16, "3": 12, "4": 6, "5": 12, "6": 5, "7 to 36": 26}, "modes_that_carry_the_most_heat": [{"branch": 5, "at": "q = (1/15, 0, 0)", "equivalent_wavevectors": 6, "frequency_cm-1": 21, "speed_km_per_s": 3.2, "lifetime_ps": 23, "percent_of_heat": 4.4}, {"branch": 1, "at": "q = (1/15, 0, 0)", "equivalent_wavevectors": 6, "frequency_cm-1": 11, "speed_km_per_s": 1.9, "lifetime_ps": 56, "percent_of_heat": 3.9}, {"branch": 5, "at": "q = (0, 1/15, 1/3)", "equivalent_wavevectors": 6, "frequency_cm-1": 21, "speed_km_per_s": 2.6, "lifetime_ps": 34, "percent_of_heat": 3.6}, {"branch": 3, "at": "q = (0, 0, 1/3)", "equivalent_wavevectors": 2, "frequency_cm-1": 11, "speed_km_per_s": 2.2, "lifetime_ps": 130, "percent_of_heat": 3.3}, {"branch": 1, "at": "q = (1/15, 0, 1/3)", "equivalent_wavevectors": 6, "frequency_cm-1": 11, "speed_km_per_s": 1.3, "lifetime_ps": 130, "percent_of_heat": 3.2}, {"branch": 2, "at": "q = (1/15, 0, 1/3)", "equivalent_wavevectors": 6, "frequency_cm-1": 11, "speed_km_per_s": 1.4, "lifetime_ps": 96, "percent_of_heat": 3.1}, {"branch": 2, "at": "q = (1/15, 0, 0)", "equivalent_wavevectors": 6, "frequency_cm-1": 12, "speed_km_per_s": 1.9, "lifetime_ps": 44, "percent_of_heat": 3.0}, {"branch": 1, "at": "q = (0, 1/15, 1/3)", "equivalent_wavevectors": 6, "frequency_cm-1": 13, "speed_km_per_s": 1.8, "lifetime_ps": 45, "percent_of_heat": 2.3}], "heat_capacity_weighted_anharmonic_linewidth_percent_of_frequency": 4.7, "cubic_forces_at_classical_thermal_displacements_percent_of_harmonic": 21, "four_phonon_percent_of_heat_carrying_phonons_scattering": 7, "tunnelling_percent_of_conductivity": 17}, "ground_state": {"method": "r²SCAN+rVV10", "program": "dft", "energy_above_hull_meV_per_atom": 6, "magnetic_order": "none"}, "notes_on_the_results": {"notes": ["The lowest value by direction isn't settled, since much of it is tunnelling between modes, which this method overestimates across weakly bound layers or chains. So only the highest counts as a value.", "The conductivity would be 7% higher without four-phonon scattering, and 1% lower in the relaxation-time approximation.", "Our own correction for the longest sound waves, which phono3py's mesh samples poorly, gives 10% of the conductivity.", "The grains' walls are taken to scatter every phonon. The conductivity in grains includes 0.22 W/(m K) of tunnelling, which was calculated again with the walls' scattering added to the modes' widths.", "Tunnelling isn't calculated again for the mean values without four-phonon scattering and with one isotope of each element, but is held at 0.23 W/(m K).", "By the fitted force constants, the lowest optical mode at Γ is 16 cm⁻¹, moving the atoms mostly perpendicular to c, with 64% of its kinetic energy on Bi (40% on Bi2 and 24% on Bi1) and 28% on Se (11% on Se3); and the lowest mode of the waves that double the cell, at A, is 10 cm⁻¹, moving the atoms mostly perpendicular to c, with 52% of its kinetic energy on Bi (52% on Bi1), 33% on Se (16% on Se4 and 16% on Se2) and 16% on Sn. Under 40 cm⁻¹ the fit can be off by tens of cm⁻¹, and can hide a weak instability. A mode can be low because its atoms are heavy, so these shares needn't show which atom is held most loosely.", "At 300 K its phonons are strongly damped. Heat then also shifts their frequencies, which is left out, and can change the value by a third or more.", "A separate calculation of its harmonic spectrum, by frozen waves, found no imaginary mode at its own wavevectors."]}, "run_times": {"this_property": ["Drawing of randomly displaced supercells: 1 s on 4 vCPUs (AMD EPYC).", "r²SCAN+rVV10 single point, 94 runs: from 11 s (36 atoms, 8 k-points) to 44 s (60 atoms, 12 k-points) on 16 vCPUs, summing to 31 min.", "r²SCAN DFPT permittivity and Born charges with their ground state (12 atoms, 144 k-points, further k-points of its own for the field's response): 97 s on 16 vCPUs (AMD EPYC).", "phono3py and FourPhonon, phonon Boltzmann transport with three-phonon scattering and randomly sampled four-phonon processes, after a fit of force constants to given forces (12 atoms, 675 three-phonon q-points): 5.0 min on 16 vCPUs (AMD EPYC).", "Together these used 9.9 vCPU-hours."]}}